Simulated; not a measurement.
{"formula": "Ni6RhPt5", "space_group": "Immm", "property": "magnetic ground state among collinear orders", "method": {"name": "r²SCAN", "program": "dft", "known_error": "On metals of V to Ni other than oxides and halides in our tests, it told rightly whether a magnet has a net moment or is an antiferromagnet in 82 of 96, made strong magnets' net moments 14% too large on average, and gave moments to 13 of 22 that have no magnetic order. Its competing phases and elements may have used any of our builds. Put on one zero, their energies agreed within 0.13 meV per atom in nine of ten, but about one magnetic run in fifty ended in another state."}, "notes": ["The moments are spins alone, and a site's is that within a sphere whose radius is about 0.4 of its atom's shortest bond.", "A label such as Ni1 counts that element's sites, in the structure's order.", "The values with spin–orbit coupling rest on a further run, with no atom moved and the spins started along c. All the others leave it out.", "Moments that are too large can reverse the polarisation's sign, as they do in iron.", "In our tests r²SCAN made most magnetic metals' net moments too large, a few by over half. A weak moment can be several times too large, and even a large one may not be real.", "The magnetic orders were compared without spin–orbit coupling, which is strong on Rh, and can change which is lowest."], "caution": "Some of these results are doubtful; see the notes after them.", "values": {"magnetic_order": "ferromagnetic", "kind_of_order_is_decided_in_this_method": true, "net_moment_μB_per_formula_unit": 8.15, "magnetisation_T": 0.61, "site_moments_μB": {"Ni1": 0.99, "Ni2": 0.95, "Rh": 0.93, "Pt1": 0.37, "Pt2": 0.4, "Pt3": 0.38}, "spin_polarisation_at_fermi_level_percent": -62, "with_spin_orbit": {"sizes_of_spin_moments_μB": {"Ni": 0.93, "Rh": 0.9, "Pt": 0.37}, "net_spin_moment_μB_per_formula_unit": 7.83}, "without_it_on_the_same_k_points": {"sizes_of_spin_moments_μB": {"Ni": 0.95, "Rh": 0.91, "Pt": 0.38}, "net_spin_moment_μB_per_formula_unit": 8.0}, "list_of_orders": [{"order": "parallel spins", "energy_meV_per_magnetic_atom": 0}, {"order": "spins opposed in none of the Ni1–Ni2 pairs at 2.69 Å, none of the Ni2–Ni2 pairs at 2.71 Å and all of the Ni1–Ni1 pairs at 3.53 Å (no moment on Rh and no moment on Pt)", "energy_meV_per_magnetic_atom": 51}, {"order": "spins opposed in none of the Ni1–Rh pairs at 2.60 Å, 1/3 of the Ni2–Pt3 pairs at 2.62 Å, none of the Ni1–Ni2 pairs at 2.69 Å, all of the Ni2–Ni2 pairs at 2.71 Å and none of the Ni1–Ni1 pairs at 3.53 Å (0.2 μB on Pt)", "energy_meV_per_magnetic_atom": 53}]}, "structure": {"cell": {"a": 3.817, "b": 7.143, "c": 11.455}, "sites": [["Ni", "4g", 0, 0.2473, 0], ["Ni", "8l", 0, 0.2513, 0.3339], ["Rh", "2b", 0, 0.5, 0.5], ["Pt", "2c", 0.5, 0.5, 0], ["Pt", "4i", 0, 0, 0.1648], ["Pt", "4j", 0.5, 0, 0.3337]], "relaxed_in": "r²SCAN", "starting_structure": "a calculated one from the Alexandria database"}, "ground_state": {"method": "r²SCAN", "program": "dft", "energy_above_hull_meV_per_atom": 7}, "notes_on_the_results": {"notes": ["By their coarse meshes of k-points, the list's energies can be several meV off.", "The polarisation is averaged over about 0.1 eV, and is negative since it favours the minority spin.", "This is the lowest state found from 49 collinear starts. The list's distances and energies, per Ni or Rh atom, are from rougher runs with fewer k-points, on the structure relaxed from parallel spins. With the two compared states relaxed and with the full k-points, the best other state lies 52 meV per Ni or Rh atom higher. The list leaves out further states, from +66 up."]}}